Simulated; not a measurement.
{"material": "Cd(0001) on ZnWO₄(010) (wolframite structure)", "family": "metal films on oxides and halides", "design": {"metal": "Cd(0001)", "substrate": "ZnWO4(010)"}, "interface": "Cd(0001) on ZnWO₄(010) (wolframite structure)", "metal_structure": "hcp", "model": "A clean film on a clean face, at 0 K. It is strained to a common cell with at least six of its atoms to a layer, and never to a smaller one or a multiple of that, even where the two lattices match, so it usually meets the face at many different sites. The work of adhesion is the work to part them, or twice the metal's surface energy if that is less. The contact angle follows from it by the Young–Dupré equation.", "method": "r²SCAN+rVV10 with PAW at 450 eV, in the DFT code. The learned potential PET-MAD searched for the face's reconstruction and the film's placing, and DFT relaxed the lowest that it found, with the ceramic's lower half held and the film's outer layers rigid. There is no dipole correction. Each material's crystal and surface energy, and an insulator's band edges, were calculated once beforehand, and aren't among this design's timed runs.", "check_against_measurements": {"summary": "The work of adhesion was compared with published wetting, mostly read at second hand (Harding 1970, Ogino 1973, Li 1992, Gladkikh 2015, and others). Nearly all is of liquid drops, whose works were divided by 0.78, the median ratio of the liquids' measured tensions to the calculated surface energies. On 46 pairs, changes were 0.73 J/m² off, against 0.84 for predicting none, but changes of substrate alone were no better than predicting none, and Fe, Co and Ni on silica came out about 1 J/m² too low. So the least change is supported only for a change of metal. A single contact angle, fitted to all pairs, does better, at 0.60. Pairs that reacted in the laboratory were left out, though some are allowed here, such as Ti on MgO. The angle was not scored, and the height and the barrier are unchecked. Three pairs that were found later, on Y₂O₃ and BaTiO₃, were missed by 0.4 to 0.6 J/m², and leave those figures nearly as they are. Only 16 of the listed crystals were compared, so the rest are unchecked, as are films of Sb, Bi and compounds.", "properties": {"work of adhesion": {"bar": "missed, with an error in a change of 0.73 J/m² where at most 0.45 was allowed, and 73% of signs right where 80% were needed", "least_change_taken_as_resolved": "0.8 J/m²"}}, "failed": {"a work of adhesion's change between two substrates": "an error in a change of 0.68 J/m², against a bar of 0.45 and 0.60 for predicting no change"}}, "warnings": ["A barrier below about 1 eV may be no barrier at all, since r²SCAN's Fermi level stops near its own conduction edge, which lies up to 0.8 eV below HSE06's.", "There is no Hubbard U, and no spin unless the metal is a magnet, so electrons that pass to the oxide's cations are poorly described."], "work_of_adhesion_J_per_m2": 0.49, "work_to_part_J_per_m2": 0.49, "work_to_part_before_sides_relax_J_per_m2": 0.55, "work_to_part_by_PET_MAD_J_per_m2": 0.27, "given_back_as_sides_relax_J_per_m2": {"film": 0.01, "ceramic": 0.05}, "contact_angle_degrees": 86, "metal_surface_energy_J_per_m2": 0.46, "ceramic_surface_energy_mean_of_both_faces_J_per_m2": 0.68, "first_layer_above_highest_ceramic_atom_angstrom": 2.66, "first_layer_to_nearest_ceramic_atom": {"Cd–O": {"least_angstrom": 2.64, "mean_angstrom": 2.98, "film_atoms": 6, "film_atoms_near_the_least": 3, "near_means_within_angstrom": 0.35}, "Cd–Zn": {"least_angstrom": 3.32, "mean_angstrom": 3.58, "film_atoms": 6, "film_atoms_near_the_least": 4, "near_means_within_angstrom": 0.35}, "Cd–W": {"least_angstrom": 3.93, "mean_angstrom": 4.18, "film_atoms": 6, "film_atoms_near_the_least": 5, "near_means_within_angstrom": 0.35}}, "in_the_top_angstrom_of_a_cell_of_the_bare_face": "2 O and 1 Zn", "area_angstrom2": 45.6, "film_principal_strains": [0.0459, -0.047], "angle_as_laid_between_film_shortest_in_plane_bond_and_face_shortest_repeat_degrees": 0.0, "k_mesh": [5, 3, 1], "electron_barrier_with_HSE06_edges_eV": 0.39, "ceramic_HSE06_gap_on_its_mesh_eV": 4.42, "barrier_range_over_the_middle_atoms_eV": 0.06, "barrier_definition": "The bulk's HSE06 conduction edge, lined up on the electrostatic potential at the slab's middle atoms, less the slab's r²SCAN+rVV10 Fermi level. The range is the span of those atoms' line-ups. That span is between single sites of a thin, relaxed slab, and isn't the mean's error. In 173 test designs the innermost atoms alone moved the mean by at most about 0.25 eV.", "bulk_HSE06_and_r2SCAN_edges_seconds_on_16_CPUs": 89, "crystals": ["ZnWO₄ is indexed in P2/c, with a = 4.657 Å, b = 5.696 Å, c = 4.901 Å, β = 90.5°, as DFT relaxed it. It started from the Crystallography Open Database's entry 1520641, which PET-MAD relaxed first."], "structure_relaxed_by_PET_MAD": {"cell_angstrom": [[-4.901, 0.0, 0.0], [0.076, -9.314, 0.0], [0.0, 0.0, 32.516]], "elements": ["O", "O", "O", "O", "Zn", "Zn", "W", "W", "O", "O", "O", "O", "O", "O", "O", "O", "W", "W", "Zn", "Zn", "O", "O", "O", "O", "O", "O", "O", "O", "Zn", "Zn", "W", "W", "O", "O", "O", "O", "O", "O", "O", "O", "W", "W", "Zn", "Zn", "O", "O", "O", "O", "Cd", "Cd", "Cd", "Cd", "Cd", "Cd", "Cd", "Cd", "Cd", "Cd", "Cd", "Cd", "Cd", "Cd", "Cd", "Cd", "Cd", "Cd", "Cd", "Cd", "Cd", "Cd", "Cd", "Cd"], "positions_angstrom": [[-2.078, -3.456, 5.503], [-2.04, -8.113, 5.503], [-0.317, -1.19, 5.5], [-0.279, -5.847, 5.5], [-3.629, -4.651, 6.032], [-3.591, -9.308, 6.032], [-1.199, -2.32, 6.558], [-1.161, -6.977, 6.558], [-4.592, -3.357, 7.081], [-4.554, -8.014, 7.081], [-2.709, -1.292, 7.081], [-2.671, -5.949, 7.081], [-0.286, -1.313, 8.253], [-0.248, -5.97, 8.253], [-2.121, -3.341, 8.256], [-2.083, -7.998, 8.256], [-3.654, -2.331, 8.725], [-3.616, -6.988, 8.725], [-1.225, -0.002, 9.477], [-1.186, -4.659, 9.477], [-2.916, -1.134, 9.826], [-2.878, -5.79, 9.826], [-4.398, -3.523, 9.826], [-4.36, -8.18, 9.826], [-1.948, -3.521, 11.238], [-1.909, -8.182, 11.249], [-0.466, -1.132, 11.243], [-0.43, -5.793, 11.243], [-3.635, -4.667, 11.507], [-3.675, 0.002, 11.508], [-1.206, -2.331, 12.326], [-1.168, -6.986, 12.335], [-4.571, -3.342, 12.807], [-4.533, -8.001, 12.82], [-2.744, -1.313, 12.816], [-2.705, -5.974, 12.817], [-0.264, -1.292, 14.004], [-0.231, -5.955, 14.004], [-2.146, -3.369, 13.989], [-2.108, -8.022, 14.015], [-3.654, -2.327, 14.465], [-3.621, -6.989, 14.489], [-1.219, 0.002, 15.057], [-1.193, -4.663, 15.036], [-2.766, -1.226, 15.584], [-2.754, -5.84, 15.579], [-4.533, -3.461, 15.56], [-4.489, -8.117, 15.58], [-4.941, -6.606, 18.568], [-7.403, -5.087, 18.227], [-4.907, -9.726, 18.626], [-7.373, -8.165, 18.644], [-4.885, -12.82, 18.207], [-7.34, -11.233, 18.232], [-5.8, -8.138, 21.452], [-8.263, -6.559, 21.401], [-5.783, -11.276, 21.369], [-8.235, -9.724, 21.423], [-5.833, -5.012, 21.376], [-8.219, -12.801, 21.218], [-4.962, -6.602, 24.231], [-7.425, -5.05, 24.231], [-4.937, -9.706, 24.231], [-7.4, -8.154, 24.231], [-4.911, -12.811, 24.231], [-7.375, -11.259, 24.231], [-5.766, -8.154, 27.016], [-8.23, -6.602, 27.016], [-5.741, -11.259, 27.016], [-8.204, -9.706, 27.016], [-5.792, -5.05, 27.016], [-8.179, -12.811, 27.016]]}, "structure_relaxed_by_DFT": {"cell_angstrom": [[-4.901, 0.0, 0.0], [0.076, -9.314, 0.0], [0.0, 0.0, 32.516]], "elements": ["O", "O", "O", "O", "Zn", "Zn", "W", "W", "O", "O", "O", "O", "O", "O", "O", "O", "W", "W", "Zn", "Zn", "O", "O", "O", "O", "O", "O", "O", "O", "Zn", "Zn", "W", "W", "O", "O", "O", "O", "O", "O", "O", "O", "W", "W", "Zn", "Zn", "O", "O", "O", "O", "Cd", "Cd", "Cd", "Cd", "Cd", "Cd", "Cd", "Cd", "Cd", "Cd", "Cd", "Cd", "Cd", "Cd", "Cd", "Cd", "Cd", "Cd", "Cd", "Cd", "Cd", "Cd", "Cd", "Cd"], "positions_angstrom": [[-2.078, -3.456, 5.503], [-2.04, -8.113, 5.503], [-0.317, -1.19, 5.5], [-0.279, -5.847, 5.5], [-3.629, -4.651, 6.032], [-3.591, -9.308, 6.032], [-1.199, -2.32, 6.558], [-1.161, -6.977, 6.558], [-4.592, -3.357, 7.081], [-4.554, -8.014, 7.081], [-2.709, -1.292, 7.081], [-2.671, -5.949, 7.081], [-0.286, -1.313, 8.253], [-0.248, -5.97, 8.253], [-2.121, -3.341, 8.256], [-2.083, -7.998, 8.256], [-3.654, -2.331, 8.725], [-3.616, -6.988, 8.725], [-1.225, -0.002, 9.477], [-1.186, -4.659, 9.477], [-2.916, -1.134, 9.826], [-2.878, -5.79, 9.826], [-4.398, -3.523, 9.826], [-4.36, -8.18, 9.826], [-1.953, -3.518, 11.208], [-1.908, -8.181, 11.214], [-0.468, -1.133, 11.212], [-0.426, -5.794, 11.207], [-3.639, -4.658, 11.552], [-3.677, 0.002, 11.549], [-1.214, -2.326, 12.316], [-1.163, -6.987, 12.317], [-4.577, -3.338, 12.77], [-4.522, -7.995, 12.773], [-2.755, -1.314, 12.775], [-2.702, -5.975, 12.771], [-0.291, -1.285, 13.975], [-0.242, -5.951, 13.961], [-2.138, -3.363, 13.959], [-2.085, -8.024, 13.979], [-3.666, -2.324, 14.434], [-3.614, -6.987, 14.441], [-1.227, 0.002, 15.147], [-1.191, -4.659, 15.085], [-2.82, -1.213, 15.55], [-2.781, -5.832, 15.527], [-4.51, -3.467, 15.524], [-4.453, -8.113, 15.536], [-4.953, -6.598, 18.32], [-7.416, -5.069, 18.106], [-4.924, -9.708, 18.261], [-7.387, -8.161, 18.296], [-4.896, -12.815, 18.122], [-7.36, -11.251, 18.179], [-5.761, -8.143, 21.048], [-8.222, -6.575, 21.034], [-5.746, -11.259, 21.001], [-8.203, -9.706, 21.018], [-5.795, -5.024, 21.041], [-8.185, -12.804, 21.038], [-4.945, -6.599, 23.719], [-7.409, -5.046, 23.719], [-4.92, -9.703, 23.719], [-7.383, -8.151, 23.719], [-4.895, -12.808, 23.719], [-7.358, -11.255, 23.719], [-5.75, -8.151, 26.505], [-8.213, -6.598, 26.505], [-5.724, -11.255, 26.505], [-8.188, -9.703, 26.505], [-5.775, -5.046, 26.505], [-8.162, -12.808, 26.505]]}, "run_times": ["search of a film's placings with PET-MAD (72 atoms): 42 s on 16 vCPUs (AMD EPYC).", "r²SCAN+rVV10 relaxation of a slab, 5 runs (24 to 72 atoms): 25 to 201 s each on 16 vCPUs (AMD EPYC).", "r²SCAN+rVV10 levels of a slab (72 atoms): 41 s on 16 vCPUs (AMD EPYC)."]}